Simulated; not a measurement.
{"formula": "Ba2CaPd4In3", "space_group": "P-4m2", "property": "optical response and colour of a metal", "method": {"name": "r²SCAN", "program": "dft", "known_error": "In our tests on 21 metals, its reflectance near 633 nm missed the measured one by 4 percentage points in the median, but by 19 to 28 in copper, TiN and AuAl₂, and in an earlier test by 38 in VN."}, "notes": ["The spectrum is that of independent particles, without local fields or spin–orbit coupling. The free electrons' damping isn't calculated, but taken as 0.1 eV. The transitions between bands are smeared by 0.1 eV, and their lifetimes, which would smooth peaks and dips, are left out.", "A reflectance is a flat surface's at normal incidence, and the colour is that of its mirror reflection in daylight. They and ε are means over polarisations. The film is free-standing and has that mean ε, and the sunlight is AM1.5G. The sphere is far smaller than the wavelength, and a value for a range is a mean over photon energy. The dip is the lowest clear local minimum from 390 to 750 nm, and its place is only rough.", "The lowest plasmon is taken as the first energy at which ε₁ rises through zero with an ε₂ under 2, or under 5 if that zero is sharp. The strongest peak of energy loss can lie far higher. Over 8 eV ε₁ often grazes zero, so the plasmon can be many eV wide, and another zero could have counted. Its energy hasn't been tested against measurement."], "values": {"unscreened_plasma_energy_of_free_electrons_eV": 3.72, "least_unscreened_plasma_energy_over_polarisations_eV": 3.32, "polarisation_of_plasmon_and_onset": "across c", "lowest_plasmon_eV": 9.59, "interband_onset_eV": null, "reflectance_percent": {"450 nm": 39, "550 nm": 57, "633 nm": 63, "650 nm": 62}, "permittivity_at_633_nm": {"ε1": -8.0, "ε2": 11}, "dip_in_reflectance": {"wavelength_nm": 470, "reflectance_percent": 36}, "interband_ε2": {"0.5 eV": 65, "0.75 eV": 34, "1 eV": 28, "1.25 eV": 26, "1.5 eV": 18, "2 eV": 10, "3 eV": 7.8, "5 eV": 3.8}, "plasmonic_quality_−ε1/ε2_at_633_nm": 0.71, "colour_CIELAB": {"L*": 79, "a*": 4, "b*": 18, "C*": 18}, "sunlight_absorbed_by_an_opaque_piece_percent": 39, "daylight_through_a_10_nm_film_percent": 46, "width_of_hyperbolic_range_eV": 0.0, "absorption_of_a_small_sphere_in_water_um2_per_um3": {"400 to 700 nm": 30, "700 to 1350 nm": 6.2}, "mean_interband_ε2_from_800_to_2500_nm": 32}, "structure": {"cell": {"a": 4.792, "c": 11.169}, "sites": [["Ba", "2g", 0, 0.5, 0.2707], ["Ca", "1a", 0, 0, 0], ["Pd", "1c", 0.5, 0.5, 0.5], ["Pd", "1d", 0, 0, 0.5], ["Pd", "2g", 0, 0.5, 0.8583], ["In", "1b", 0.5, 0.5, 0], ["In", "2g", 0, 0.5, 0.6116]], "relaxed_in": "r²SCAN", "starting_structure": "a calculated one from the Alexandria database"}, "ground_state": {"method": "r²SCAN", "program": "dft", "energy_above_hull_meV_per_atom": 39, "magnetic_order": "none"}, "notes_on_the_results": {"notes": ["The free electrons' plasma energy is 3.72 eV (3.9 across c and 3.3 along c). The plasmon is given for light polarised across c, where the crystal conducts best. That polarisation's ε₁ first rises through zero at 2.67 eV, but with an ε₂ of 7.6 that is too damped to count as a plasmon. The lowest zero that is sharp, or has little loss, is the plasmon at 9.59 eV.", "Up to 8 eV, the mean ε₂ of the transitions between bands has local peaks of 8.4 at 2.8 eV and 3.4 at 6.5 eV. For light polarised across c, the ε₂ of the transitions between bands is already over 1 at 0.3 eV, the lowest energy that is looked at, so no onset is given. A clear window, in which it stays under 1 just above the plasmon, is looked for only where the plasmon lies under 5 eV.", "At 633 nm, depending on the polarisation, it reflects 60% across c and 69% along c, a contrast of 9 points.", "Between 0.5 and 5 eV, a small sphere of it in water absorbs with its most prominent peak at 2.41 eV, where its cross-section for each volume is 41 μm² per μm³ and ε is −2.5 + 5.2i for the polarisation that absorbs most. By 5 eV that cross-section has risen further, to 109. The sphere's plasmon needs ε₁ near −3.5 and a small ε₂.", "From 2.73 eV to 3.07 eV, ε₁ is negative for one polarisation and positive for another, and that is the widest of several such stretches. But to count as hyperbolic it has to be larger in size than ε₂ in both, and no such range is 0.05 eV wide. Within that stretch it comes nearest at 2.96 eV, where ε is −2.2 + 7.7i across c and 0.91 + 8.2i along c."]}, "run_times": {"this_property": ["r²SCAN single point with independent-particle optics (10 atoms, 256 k-points, 128-point k-mesh for the optics, 180 bands, k·p interpolation between the k-points): 2.5 min on 4 vCPUs (AMD EPYC)."]}}